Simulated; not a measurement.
{"formula": "Ti4In2CN", "space_group": "P-3m1", "property": "electric field gradients and quadrupole couplings", "method": {"name": "r²SCAN", "program": "dft", "known_error": "In our tests on 74 crystals, 83 quadrupole couplings of various elements lay typically 10% from the measured ones, and within 25% four times in five, though small ones can be far off."}, "notes": ["The gradients are for atoms at rest. Vzz is the tensor's principal value of largest size. A coupling is the size of eQVzz/h, for the isotope's tabulated quadrupole moment Q (Stone, IAEA, INDC(NDS)-0833, 2021). A site's number counts its element's sites in the structure's order.", "Spin–orbit coupling is left out, which can move the gradients at and beside In. In our tests it moved some heavy elements' by next to nothing, and Bi's in Bi₂Se₃ by over half."], "caution": "Some of these results are doubtful; see the notes after them.", "structure": {"cell": {"a": 3.113, "c": 13.99}, "sites": [["Ti", "2d", "1/3", "2/3", 0.0797], ["Ti", "2d", "1/3", "2/3", 0.4228], ["In", "2d", "1/3", "2/3", 0.7479], ["C", "1a", 0, 0, 0], ["N", "1b", 0, 0, 0.5]], "relaxed_in": "r²SCAN", "starting_structure": "a calculated one, made by putting other elements into a structure from the Materials Project or the Crystallography Open Database and relaxing it with the learned potential PET-OMat"}, "values": {"sites": {"Ti1": {"Vzz_1e21_V_per_m2": 3.14, "asymmetry": 0.0, "isotope": "49Ti", "quadrupole_coupling_size_MHz": 18.7, "highest_NQR_line_MHz": 4.01}, "Ti2": {"Vzz_1e21_V_per_m2": 1.83, "asymmetry": 0.0, "isotope": "49Ti", "quadrupole_coupling_size_MHz": 10.9, "highest_NQR_line_MHz": 2.34}, "In": {"Vzz_1e21_V_per_m2": -23.3, "asymmetry": 0.0, "Vzz_axis": "along c", "isotope": "115In", "quadrupole_coupling_size_MHz": 435, "highest_NQR_line_MHz": 72.4}, "C": {"Vzz_1e21_V_per_m2": 0.21, "asymmetry": 0.0}, "N": {"Vzz_1e21_V_per_m2": -0.31, "asymmetry": 0.0, "isotope": "14N", "quadrupole_coupling_size_MHz": 0.153, "highest_NQR_line_MHz": 0.115}}}, "ground_state": {"method": "r²SCAN", "program": "dft", "energy_above_hull_meV_per_atom": 0, "magnetic_order": "none"}, "notes_on_the_results": {"notes": ["By Löwdin's projections, In's p orbital along the axis of Vzz holds 1.09 electrons, and the two across it 0.66 each on average. These counts move charge from anions to cations, so they compare only between sites with like neighbours, and to about 0.03 electron. In our tests such counts followed large changes of a gradient, but not always those of about 10%.", "At Ti1, Ti2, C and N, a coarser mesh of k-points may change the gradient by up to a quarter, or by 0.04 × 10²¹ V/m² where it is small."]}, "run_times": {"this_property": ["r²SCAN single point with electric field gradients, 2 runs (8 atoms): 9 s (2,000 k-points) and 18 s (3,528 k-points) on 16 vCPUs (AMD EPYC).", "r²SCAN single point (8 atoms, 972 k-points): 18 s on 4 vCPUs (AMD EPYC).", "Together these used 8.4 vCPU-minutes."]}}